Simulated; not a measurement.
{"material": "amorphous SiO₂/largely crystalline HfO₂ with an oxide layer of 50% In and 50% Li, at 3.6×10¹⁴ cations/cm²", "family": "thinner and thicker dipole layers between amorphous silica and largely crystalline hafnia", "design": {"dopant": "Li", "codopant": "In", "share": 50, "cations": 4}, "added_cations_1e14_per_cm2": {"In": 1.81, "Li": 1.81}, "method": "Learned potentials made this structure. NEP89 quenched the two films, and PET-MAD relaxed them, and then, with every mass set to 25 u, melted the middle of the stack at 5000 K, held it at 3200 K for 4.5 ps, cooled it to 1400 K in 9 ps and then to 100 K, and relaxed it. r²SCAN at 500 eV (PAW, Γ point, dipole correction) then relaxed it for up to 12 steps, towards 0.12 eV/Å. Atoms tagged 0 stayed where the potentials put them, and those tagged 2 moved as one body. The undoped stacks' and crystalline oxides' values were calculated beforehand in the DFT code, with the same PAW files. A threshold shift is the vacuum step of a blank, which is the same stack with a layer of HfO₂, less this stack's. The blank's layer has as many cations as this one. What HSE06 adds to the blank is taken from a blank with eight. No cell was tested for whether bonds still join the silica to the hafnia.", "check_against_measurements": "At this dose the method failed its check. With La, Al and Y, mean shifts from the blank were 0.165 V off, where predicting no shift gives 0.166, though the three came out in the measured order. From the stack with no layer, which wasn't the check's zero, they were 0.05 V off. The measured values were interpolated or scaled from other doses, and the other elements and quantities are unchecked at this one. No measured shift was compared for In. No measured shift was compared for Li.", "limits": "There is no silicon channel, gate metal or fixed charge, and the layer was put at the interface by hand. The potentials have no explicit long-range electrostatics. PET-MAD's energies favour large dipoles more than r²SCAN's do, so it probably exaggerates differences between layers. The slab's free faces can set its gap. The melt's height is fixed by an assumed volume for each oxide, which the added thickness mostly repeats.", "note": "This is one small glass. Its step scatters from glass to glass by 0.6 to 1.2 V, depending on the layer, so only the mean of many is a prediction. A state's shares are as the DFT code divides it among the atoms, and another division would give other shares.", "zero_of_the_shifts": "The blank only adds HfO₂ to HfO₂, which should shift nothing, yet its vacuum step lies 0.21 ± 0.05 V from that of the stack with no layer, for an unknown cause. So the zero of these shifts is unsure by about that much, and those from the blank were mostly more negative than the measured ones.", "threshold_shift_of_all_cells_V": {"mean": -0.477, "standard_error": 0.083, "cells": 128, "mean_from_the_stack_with_no_layer": -0.264}, "r2SCAN": {"vacuum_step_hafnia_less_silica_eV": -1.115, "slab_gap_eV": 3.903, "highest_filled_state_shares": {"Si": 0.02, "O": 0.95, "Hf": 0.03, "In": 0.0, "Li": 0.0}, "lowest_empty_state_shares": {"Si": 0.05, "O": 0.55, "Hf": 0.11, "In": 0.28, "Li": 0.01}, "threshold_shift_V": -0.22, "largest_force_left_eV_per_angstrom": 0.119, "dopants": {"In": {"effective_coordination_number": 5.03, "oxygen_bond_angstrom": 2.152, "share_of_its_oxygens_on_Si": 0.73, "share_of_its_oxygens_on_Hf": 0.64}, "Li": {"effective_coordination_number": 3.48, "oxygen_bond_angstrom": 1.89, "share_of_its_oxygens_on_Si": 0.29, "share_of_its_oxygens_on_Hf": 0.86}}, "Si_O_Si_bridges": 39, "oxygens_on_one_Si": 18, "O_O_bonds": 0}, "structure_from_the_learned_potentials": {"cell_angstrom": [10.5, 10.5, 28.0], "elements": "Si O O Si Si O O O O Si O O O Si O Si O Si O O O O Si O Si Si Si Si O O Si O O O Si Si Si Si O O O O Si O O O Si O O O O O O O O Si O O O O O O O O O Si O Si O Si O Si O O O Hf O O Hf O Hf Hf Hf O O Hf Hf O Hf O O O Hf O Hf O O O O O Hf Hf O O Hf O Hf O O O O O O Hf Hf O O Hf O O O O O Hf O Hf O O O Hf O Hf O O O Hf Hf O O Hf O O O O O O In O O Li In Li", "tags": "01111010111010101101110001110011001101001000010100111111110111100010000121221121212121122221121111212221221111211112212212112222221221121211212111111111", "positions_angstrom": [[6.169, 8.598, 8.751], [0.63, 10.37, 11.805], [10.197, 3.116, 10.051], [9.666, 10.042, 11.161], [9.714, 4.87, 15.629], [3.147, 6.063, 6.992], [4.111, 1.737, 15.587], [7.966, 6.501, 6.248], [5.354, 8.19, 10.112], [7.293, 6.088, 12.29], [8.536, 10.083, 12.299], [3.481, 0.656, 8.412], [6.575, 2.328, 14.249], [1.668, 5.991, 7.682], [5.82, 6.697, 12.224], [1.436, 3.488, 6.383], [3.159, 0.731, 11.867], [1.699, 0.889, 12.467], [7.749, 8.847, 8.942], [7.208, 0.614, 16.649], [5.244, 1.078, 10.391], [1.182, 7.169, 11.884], [9.06, 3.06, 6.728], [9.16, 4.525, 7.373], [2.323, 1.757, 8.599], [1.201, 3.302, 10.709], [5.872, 3.491, 13.35], [1.986, 6.312, 10.767], [2.502, 4.258, 5.37], [5.231, 5.897, 5.592], [8.632, 7.667, 9.761], [1.645, 0.821, 14.107], [0.892, 1.212, 9.121], [1.892, 6.64, 9.162], [4.702, 7.501, 11.434], [8.654, 9.818, 13.872], [6.396, 6.218, 6.736], [3.976, 8.393, 14.203], [6.425, 4.864, 7.673], [9.197, 1.808, 7.762], [9.447, 3.671, 14.556], [5.918, 7.503, 7.591], [6.14, 3.351, 7.096], [2.119, 2.193, 7.047], [5.834, 2.175, 8.166], [2.513, 2.877, 9.784], [3.899, 4.96, 6.019], [5.584, 0.369, 12.892], [10.445, 3.09, 5.788], [4.702, 3.563, 6.347], [5.082, 7.498, 14.926], [1.185, 2.439, 12.141], [1.416, 4.829, 11.08], [4.016, 9.932, 14.77], [3.571, 6.426, 11.011], [4.718, 1.229, 11.886], [4.848, 2.807, 12.279], [9.09, 0.651, 10.133], [7.493, 2.953, 6.213], [4.837, 4.17, 14.459], [6.933, 4.483, 12.6], [9.756, 8.579, 10.493], [9.847, 8.742, 14.125], [9.209, 6.753, 8.58], [0.376, 6.528, 6.761], [5.028, 0.92, 8.83], [7.991, 6.615, 10.863], [9.854, 1.72, 9.244], [5.696, 10.062, 8.33], [9.309, 6.097, 7.131], [1.32, 4.409, 7.742], [3.87, 3.344, 15.465], [7.356, 10.228, 20.813], [9.145, 1.156, 18.385], [2.102, 2.492, 22.578], [5.606, 3.864, 21.103], [3.383, 6.434, 17.474], [8.347, 5.536, 16.146], [3.858, 6.447, 22.206], [2.112, 8.75, 19.077], [2.106, 3.862, 21.105], [3.914, 8.047, 18.4], [9.105, 9.114, 21.106], [0.781, 6.361, 17.858], [5.609, 5.302, 22.629], [2.37, 0.139, 16.256], [0.366, 8.151, 18.4], [7.355, 7.702, 20.621], [0.358, 6.449, 22.206], [0.353, 7.701, 20.621], [9.106, 7.743, 22.579], [5.325, 1.148, 18.482], [0.703, 7.399, 13.781], [5.608, 0.052, 22.628], [0.205, 2.502, 18.287], [7.182, 9.42, 14.442], [8.657, 6.362, 18.757], [0.312, 1.45, 16.498], [2.103, 7.742, 22.581], [9.146, 3.738, 19.003], [2.105, 9.113, 21.107], [7.358, 6.448, 22.205], [3.851, 7.701, 20.622], [0.645, 9.437, 16.843], [0.356, 1.199, 22.203], [0.356, 10.226, 20.815], [9.182, 10.439, 16.713], [5.845, 3.726, 18.984], [0.336, 5.895, 15.032], [7.438, 3.209, 16.982], [0.352, 2.45, 20.619], [5.694, 8.806, 19.002], [0.092, 4.076, 16.844], [7.409, 4.935, 18.005], [7.476, 7.948, 18.464], [9.106, 0.052, 22.629], [3.85, 2.45, 20.62], [7.156, 1.88, 18.385], [0.358, 4.978, 20.816], [2.107, 0.051, 22.63], [1.954, 3.831, 18.829], [5.603, 2.494, 22.574], [2.275, 3.734, 15.263], [2.097, 5.026, 17.126], [2.109, 5.3, 22.63], [3.856, 1.2, 22.204], [9.103, 2.494, 22.575], [3.856, 4.977, 20.815], [5.604, 7.743, 22.577], [9.106, 3.864, 21.103], [6.338, 6.568, 17.484], [7.357, 1.2, 22.202], [3.855, 10.226, 20.816], [9.124, 0.62, 14.746], [2.363, 1.388, 17.904], [5.606, 9.114, 21.104], [3.954, 2.468, 18.52], [7.352, 2.453, 20.618], [3.979, 3.879, 17.014], [5.812, 0.504, 14.85], [9.107, 5.302, 22.629], [9.152, 9.096, 18.99], [7.357, 4.979, 20.813], [2.408, 7.959, 14.525], [8.315, 8.506, 16.678], [3.58, 9.464, 17.14], [0.562, 2.486, 14.681], [4.056, 8.471, 12.557], [8.122, 6.648, 13.544], [8.044, 2.532, 15.294], [7.108, 7.298, 15.274], [10.188, 5.375, 18.949]]}, "structure_after_r2SCAN": {"cell_angstrom": [10.5, 10.5, 28.0], "elements": "Si O O Si Si O O O O Si O O O Si O Si O Si O O O O Si O Si Si Si Si O O Si O O O Si Si Si Si O O O O Si O O O Si O O O O O O O O Si O O O O O O O O O Si O Si O Si O Si O O O Hf O O Hf O Hf Hf Hf O O Hf Hf O Hf O O O Hf O Hf O O O O O Hf Hf O O Hf O Hf O O O O O O Hf Hf O O Hf O O O O O Hf O Hf O O O Hf O Hf O O O Hf Hf O O Hf O O O O O O In O O Li In Li", "tags": "01111010111010101101110001110011001101001000010100111111110111100010000121221121212121122221121111212221221111211112212212112222221221121211212111111111", "positions_angstrom": [[6.169, 8.598, 8.751], [0.741, 10.43, 11.786], [10.204, 3.15, 9.996], [9.754, 10.085, 11.161], [9.936, 5.222, 15.58], [3.147, 6.063, 6.992], [4.213, 2.084, 15.474], [7.966, 6.501, 6.248], [5.364, 8.198, 10.098], [7.372, 6.248, 12.294], [8.648, 10.164, 12.313], [3.481, 0.656, 8.412], [6.69, 2.558, 14.201], [1.668, 5.991, 7.682], [5.859, 6.764, 12.238], [1.436, 3.488, 6.383], [3.244, 0.919, 11.886], [1.766, 1.006, 12.454], [7.749, 8.847, 8.942], [7.425, 1.058, 16.628], [5.288, 1.07, 10.379], [1.235, 7.276, 11.843], [9.06, 3.06, 6.728], [9.16, 4.525, 7.373], [2.323, 1.757, 8.599], [1.196, 3.372, 10.657], [6.011, 3.676, 13.23], [2.02, 6.366, 10.766], [2.502, 4.258, 5.37], [5.231, 5.897, 5.592], [8.682, 7.728, 9.74], [1.722, 1.024, 14.084], [0.892, 1.212, 9.121], [1.892, 6.64, 9.162], [4.738, 7.563, 11.447], [8.813, 10.063, 13.899], [6.396, 6.218, 6.736], [4.106, 8.688, 14.15], [6.425, 4.864, 7.673], [9.197, 1.808, 7.762], [9.597, 4.026, 14.534], [5.918, 7.503, 7.591], [6.14, 3.351, 7.096], [2.119, 2.193, 7.047], [5.834, 2.175, 8.166], [2.507, 2.909, 9.753], [3.899, 4.96, 6.019], [5.719, 0.569, 12.893], [10.445, 3.09, 5.788], [4.702, 3.563, 6.347], [5.248, 7.864, 14.889], [1.175, 2.525, 12.1], [1.431, 4.887, 11.064], [4.088, 10.245, 14.659], [3.597, 6.486, 11.051], [4.818, 1.364, 11.866], [5.026, 2.958, 12.147], [9.111, 0.676, 10.154], [7.493, 2.953, 6.213], [4.965, 4.439, 14.247], [7.124, 4.624, 12.52], [9.831, 8.651, 10.43], [9.978, 8.954, 14.135], [9.209, 6.753, 8.58], [0.376, 6.528, 6.761], [5.028, 0.92, 8.83], [8.052, 6.733, 10.869], [9.854, 1.72, 9.244], [5.696, 10.062, 8.33], [9.309, 6.097, 7.131], [1.32, 4.409, 7.742], [3.977, 3.686, 15.283], [7.577, 10.827, 20.682], [9.372, 1.723, 18.318], [2.324, 3.091, 22.448], [5.828, 4.463, 20.972], [3.612, 6.922, 17.41], [8.643, 5.988, 16.129], [4.079, 7.046, 22.075], [2.316, 9.265, 18.948], [2.327, 4.461, 20.975], [4.132, 8.576, 18.3], [9.326, 9.713, 20.975], [1.002, 6.859, 17.693], [5.83, 5.901, 22.498], [2.53, 0.587, 16.189], [0.562, 8.618, 18.306], [7.576, 8.301, 20.491], [0.579, 7.048, 22.075], [0.574, 8.3, 20.49], [9.327, 8.342, 22.448], [5.502, 1.721, 18.373], [0.876, 7.684, 13.725], [5.829, 0.651, 22.498], [0.478, 2.982, 18.181], [7.324, 9.736, 14.479], [8.931, 6.942, 18.693], [0.499, 1.896, 16.392], [2.324, 8.341, 22.45], [9.355, 4.314, 18.888], [2.326, 9.712, 20.976], [7.579, 7.048, 22.074], [4.072, 8.3, 20.492], [0.875, 9.897, 16.761], [0.577, 1.798, 22.073], [0.577, 10.826, 20.684], [9.406, 10.91, 16.708], [6.036, 4.314, 18.862], [0.607, 6.186, 14.967], [7.632, 3.713, 16.903], [0.573, 3.049, 20.488], [5.918, 9.346, 18.878], [0.338, 4.5, 16.789], [7.678, 5.435, 17.96], [7.711, 8.484, 18.35], [9.327, 0.651, 22.498], [4.071, 3.049, 20.489], [7.36, 2.388, 18.296], [0.579, 5.577, 20.685], [2.328, 0.65, 22.499], [2.217, 4.413, 18.704], [5.824, 3.093, 22.444], [2.403, 4.058, 15.046], [2.316, 5.563, 16.938], [2.33, 5.9, 22.5], [4.078, 1.799, 22.073], [9.324, 3.093, 22.444], [4.077, 5.576, 20.685], [5.825, 8.342, 22.446], [9.328, 4.463, 20.972], [6.605, 7.078, 17.377], [7.578, 1.799, 22.071], [4.077, 10.825, 20.685], [9.322, 0.906, 14.669], [2.51, 1.937, 17.844], [5.827, 9.713, 20.974], [4.133, 3.04, 18.394], [7.573, 3.052, 20.488], [4.139, 4.329, 16.783], [5.925, 0.77, 14.842], [9.328, 5.901, 22.498], [9.375, 9.69, 18.844], [7.578, 5.578, 20.682], [2.566, 8.2, 14.499], [8.588, 8.971, 16.583], [3.87, 10.043, 17.079], [0.702, 2.809, 14.505], [4.148, 8.639, 12.497], [8.17, 6.867, 13.534], [8.146, 2.932, 15.238], [7.284, 7.645, 15.255], [10.434, 5.88, 18.798]]}, "run_times": ["melt and quench of 2 cells with the learned potential PET-MAD, 64 runs (152 atoms): 3,425 to 6,943 s each on 4 vCPUs (AMD EPYC, Intel Xeon).", "r²SCAN relaxation, 128 runs (152 atoms): 103 to 882 s each on 16 vCPUs (AMD EPYC, Intel Xeon).", "HSE06 single point, 4 runs (152 atoms): 341 to 690 s each on 16 vCPUs (AMD EPYC, Intel Xeon)."]}